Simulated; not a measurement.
{"formula": "C9H10AgNO2", "space_group": "P2_1", "property": "Bader charges", "method": {"name": "r²SCAN+rVV10, with Bader's analysis of the density", "program": "our DFT code", "known_error": "In our tests on over 100 crystals, our DFT code's and VASP's mean charges of an element differed by 0.01 e in the median, and by about 0.3 e at most, in perchlorates, where our DFT code's match a calculation with all the electrons."}, "notes": ["Sites are numbered by element in the order of the structure's list, and are given only where an element's atoms differ by 0.05 e or more.", "A Bader charge is not an oxidation state: in a salt it's usually smaller, and in an alloy it also counts how the atoms share the space.", "Our own script averages the atoms' charges, and gives any maximum of the density on a bond between two like atoms of a non-metal or metalloid to those atoms.", "The remaining notes are on the crystal's structure and ground state.", "r²SCAN+rVV10 puts Cu's and Ag's filled d levels too high, so such a compound's gap is typically 0.6 to 1.1 eV too narrow, and can close."], "values": {"mean_charges_e": {"Ag": 0.55, "C": 0.19, "O": -1.25, "N": -1.11, "H": 0.13}, "charges_of_unlike_sites_e": {"C1": -0.07, "C2": -0.06, "C3": -0.04, "C4": -0.06, "C5": -0.05, "C6": 0.0, "C7": 0.36, "C8": -0.05, "C9": 1.71, "O1": -1.28, "O2": -1.22, "H1": 0.07, "H2": 0.05, "H3": 0.42, "H4": 0.45, "H5": 0.06, "H6": 0.08, "H7": 0.05, "H8": 0.06, "H9": 0.04, "H10": 0.07}, "mean_basin_volumes_Å3": {"Ag": 24.0, "C": 9.5, "O": 16.1, "N": 12.2, "H": 5.6}}, "structure": {"cell": {"a": 7.23, "b": 6.264, "c": 9.706, "beta": 105.96}, "sites": [["Ag", "2a", 0.077, -0.0081, 0.1127], ["C", "2a", 0.0435, 0.4342, 0.2689], ["C", "2a", 0.0524, 0.1348, 0.4257], ["C", "2a", 0.0513, 0.7644, 0.6862], ["C", "2a", 0.2365, 0.4768, 0.3367], ["C", "2a", 0.2433, 0.1797, 0.4954], ["C", "2a", 0.2636, 0.7285, 0.7482], ["C", "2a", 0.3161, 0.5214, 0.8346], ["C", "2a", 0.3358, 0.3512, 0.4516], ["C", "2a", 0.465, 0.0141, 0.112], ["O", "2a", 0.385, 0.1076, -0.0022], ["O", "2a", 0.3766, 0.921, 0.1919], ["N", "2a", 0.2292, 0.516, 0.9552], ["H", "2a", 0.02, 0.5033, 0.5386], ["H", "2a", 0.0374, 0.0371, 0.8171], ["H", "2a", 0.2821, 0.64, 1.0228], ["H", "2a", 0.2771, 0.3786, 1.0104], ["H", "2a", 0.2647, 0.3827, 0.7667], ["H", "2a", 0.3072, 0.6115, 0.3021], ["H", "2a", 0.3191, 0.0842, 0.5866], ["H", "2a", 0.3267, 0.8629, 0.8172], ["H", "2a", 0.3325, 0.7201, 0.661], ["H", "2a", 0.4829, 0.3884, 0.5098]], "relaxed_in": "r²SCAN+rVV10", "starting_structure": "a measured one from the Crystallography Open Database"}, "ground_state": {"method": "r²SCAN+rVV10", "program": "our DFT code", "energy_above_hull_meV_per_atom": 170, "magnetic_order": "none"}, "notes_on_the_results": {"notes": ["The remaining notes are on the crystal's structure and ground state.", "Its volume ends 6% smaller than in the measured structure from which it began. The calculation leaves out thermal and zero-point expansion."]}, "run_times": {"this_property": ["Our DFT code, r²SCAN+rVV10 single point with Bader charges (46 atoms, 90 k-points): 45 s on 16 vCPUs (Intel Xeon)."]}}